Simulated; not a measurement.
{"material": "amorphous Si oxynitride with 29% N", "nominal_atomic_percent": {"N": 18.44, "O": 45.15, "Si": 36.41}, "how_its_cells_were_made": "The learned potential PET-MAD-S 1.6 cooled 6 melts of about 98 atoms (starting temperature 4100 to 4400 K) at 90 to 96 K/ps, with its pressure corrected to DFT's, to 45% of their starting temperature, and then to 300 K in a few ps. VASP, in r²SCAN+rVV10 without spin, then relaxed each glass's atoms and volume at 0 K. Springs kept the hot anions from pairing. So fast a quench leaves more disorder than a real glass has, and the composition may really crystallise or unmix.", "cell": "Number 2 of 6. One cell's values scatter about the glass's.", "atoms_in_the_cell": {"N": 18, "O": 45, "Si": 36}, "structure": {"method": "A learned potential's quench, last relaxed in r²SCAN+rVV10 by our DFT code.", "cubic_cell_side_angstrom": 10.747, "positions_angstrom": {"N": [[3.1, 1.68, 5.39], [2.83, 4.91, 1.79], [8.87, 0.43, 4.23], [3.61, 3.69, 3.78], [10.5, 0.96, 1.76], [7.6, 3.82, 1.32], [2.09, 7.31, 0.11], [2.21, 4.68, 6.23], [6.05, 1.38, 4.65], [2.15, 1.19, 7.72], [6.88, 9.46, 10.71], [9.69, 8.02, 4.08], [1.09, 3.52, 8.93], [6.67, 2.83, 10.12], [9.31, 2.6, 6.18], [2.01, 1.91, 2.15], [0.58, 9.67, 3.24], [3.44, 7.28, 6.86]], "O": [[7.18, 4.46, 5.57], [1.94, 8.66, 8.57], [1.32, 6.07, 8.34], [8.58, 0.77, 10.61], [5.12, 7.25, 8.98], [7.0, 0.55, 8.55], [0.31, 2.12, 4.18], [0.28, 0.86, 9.68], [8.71, 7.65, 0.23], [9.06, 4.62, 9.63], [3.83, 10.44, 4.0], [4.04, 10.02, 8.15], [6.78, 7.59, 1.99], [5.37, 5.73, 2.96], [10.34, 3.76, 2.39], [3.56, 4.98, 8.53], [1.83, 10.01, 0.87], [2.85, 1.39, 9.96], [6.84, 3.1, 7.64], [5.23, 8.18, 4.07], [3.29, 8.42, 2.31], [0.98, 6.85, 2.52], [9.46, 5.32, 5.17], [10.2, 2.87, 0.12], [2.47, 9.78, 6.15], [8.25, 3.14, 3.79], [7.32, 6.88, 4.54], [8.78, 5.72, 2.79], [8.61, 9.51, 2.13], [5.86, 5.61, 7.5], [10.47, 7.55, 9.24], [7.9, 7.21, 8.44], [5.44, 0.93, 0.22], [7.06, 1.43, 2.16], [0.34, 0.42, 5.93], [4.78, 1.79, 8.25], [4.75, 2.89, 1.57], [1.28, 7.38, 5.13], [0.52, 5.27, 0.27], [4.14, 9.29, 10.74], [6.71, 5.51, 10.09], [3.33, 6.27, 4.32], [4.65, 3.8, 6.2], [8.88, 9.51, 8.97], [5.45, 9.93, 2.15]], "Si": [[7.75, 8.56, 1.16], [3.26, 3.44, 5.41], [9.52, 9.71, 3.47], [8.73, 4.13, 2.46], [4.3, 6.29, 7.94], [3.26, 3.12, 2.17], [0.63, 7.94, 3.71], [1.19, 0.1, 2.08], [5.43, 10.13, 0.54], [6.2, 7.05, 3.4], [2.46, 6.39, 5.66], [6.56, 6.47, 8.87], [6.23, 2.32, 0.99], [1.29, 7.38, 9.31], [9.99, 1.43, 5.24], [8.87, 6.53, 4.21], [3.03, 8.94, 7.41], [6.31, 2.01, 8.71], [2.83, 8.73, 0.75], [10.59, 4.17, 10.03], [4.49, 1.02, 4.65], [8.98, 7.97, 9.41], [1.46, 1.8, 9.12], [7.64, 4.2, 10.44], [8.69, 3.85, 5.37], [4.44, 9.21, 3.15], [3.58, 0.8, 8.59], [7.8, 10.47, 9.67], [2.01, 4.66, 7.98], [0.39, 2.37, 2.6], [7.46, 1.43, 3.73], [10.05, 1.28, 0.16], [1.61, 6.02, 1.23], [6.12, 4.11, 6.67], [1.92, 0.59, 6.19], [3.83, 5.27, 3.18]]}}, "density": {"method": "The volume that VASP's r²SCAN+rVV10 gave after the learned potential's quench.", "known_error": "It was 4% from the measured density (root mean square) in 45 oxide glasses and dense films.", "g_per_cm3": 2.65}, "thermal_conductivity": {"method": "Calculated by the harmonic theory of Allen and Feldman, in r²SCAN+rVV10 without spin, by our plane-wave PAW DFT code. That relaxed the cell's atoms again at its volume, to 0.003 eV/Å, and found its force constants by perturbation theory, at 500 eV and Γ. They were interpolated to 4×4×4 wavevectors, with the long-ranged forces of the Born charges. A mode's diffusivity sums its couplings to the others by the heat flux, and we gave that sum's delta function a Gaussian's standard deviation of 1.6 meV, which is four spacings of the lower half of the modes. The modes have Bose–Einstein statistics, and the structure is frozen at every temperature. Anharmonicity, the long free paths of sound waves, any electrons' heat and a film's interfaces are left out.", "known_error": "It usually reads low, and it failed its check on films. For about 55 bulk oxide glasses at room temperature, it gave a median 0.8 of the measured value, and 0.65 to 1.1 for eight in ten. About a quarter of those were measured as diffusivities, which we multiplied by our own heat capacities. For 19 oxide and nitride films the median was 0.8 too, but that range was 0.5 to 1.6, and it predicted the changes between one laboratory's films no better than assuming none. In–Zn and In–Ga–Zn oxides read 0.45 to 0.75, and no oxide of Hf or Zr could be checked. Other temperatures are nearly unchecked, and the cold values can be much lower still, as Si₃N₄'s was at 100 K.", "at_300_k_w_per_m_k": 1.02, "along_x_y_and_z_at_300_k_w_per_m_k": [1.17, 1.13, 0.746], "by_temperature_w_per_m_k": {"100 K": 0.437, "150 K": 0.652, "200 K": 0.809, "250 K": 0.926, "300 K": 1.02, "400 K": 1.14, "500 K": 1.22, "600 K": 1.27}}, "dielectric_response": {"method": "Perturbation theory in r²SCAN+rVV10 by our DFT code, on a shifted 2×2×2 mesh, with the ions' part from the harmonic modes at Γ. One soft mode can dominate that part in a cell.", "known_error": "These weren't themselves checked against measurements. In 356 oxide cells both constants were a median 2% above those of a method in VASP, whose static constant erred by about 25% against measured oxides. That one was 1.6 to 1.8 times too high for five of nine films with much La or Zr, and only 0.4 to 0.6 of the four highest measured constants, those of Nb₂O₅, SrTa₂O₆, LaLuO₃ and a bismuth borate.", "electronic_dielectric_constant": 2.81, "static_dielectric_constant": 5.66, "mean_born_charges_e": {"N": -2.07, "O": -1.76, "Si": 3.23}}, "run_times": ["r²SCAN+rVV10 relaxation, perturbation theory with a field and Allen–Feldman sums in our DFT code (99 atoms): 327 s on 16 vCPUs (AMD EPYC)."]}